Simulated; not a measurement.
{"title": "Ga (adatom) + In (top layer) → Ga (top layer) + In (adatom), on InN(10-10), with its path", "sort": "an adatom's exchange into the top layer", "process": "epitaxy on InN from the vapour, or its doping, pretreatment or contamination", "equation": "Ga (adatom) + In (top layer) → Ga (top layer) + In (adatom)", "surface": "InN(10-10): the unreconstructed m-plane. It is clean. Before the step it holds one adatom, in the lowest place that was found outside the top layer. The displaced atom ends wherever the lowest path that was found leaves it, which needn't be its own lowest place.", "series": [{"series": "an adatom's exchange into the top layer, as the dopant changes (its sublattice: cation sites; crystal: InN; face: (10-10); cover: none)", "what_changes": "the dopant", "here": "Ga"}, {"series": "an adatom's exchange into the top layer, as the crystal changes (dopant: Ga; its sublattice: cation sites; face: (10-10); cover: none)", "what_changes": "the crystal", "here": "InN"}, {"series": "an adatom's exchange into the top layer, as the face changes (dopant: Ga; its sublattice: cation sites; crystal: InN; cover: none)", "what_changes": "the face", "here": "(10-10)"}], "method": {"slab": "The slab has 6 atomic layers, and was built at the bulk's r²SCAN+rVV10 lattice constants. Its lowest two layers are held, as is the underside's ending of H. The top's reconstruction and cover were chosen, and weren't tested against others. For this record DFT relaxed all but the 48 held atoms of the slab's 113 (GaIn₄₈N₄₈H₁₆), in a periodic cell of 14.15 by 11.41 Å at 90° (1.61 nm²) that is 22.5 Å high.", "dft": "Plane-wave PAW DFT in our DFT code, with a cutoff of 510 eV (around which the plane waves fade out), a 2×2 mesh of k-points shifted from Γ by 0.5 and 0.5 of a step, Gaussian smearing of 0.02 eV and a dipole correction. Structures were converged on r²SCAN+rVV10's own forces, to 0.03 eV/Å unless a doubt says otherwise, by our optimiser, in which a learned potential only chooses the next point. Each energy is then a single point with a search for lower electronic states, magnetic ones included. The values in HSE06-D3(BJ), rev-vdW-DF2 and RPBE are such single points on r²SCAN+rVV10's structures, and not those methods' own minima or saddles. RPBE has no dispersion term, so can put a state that dispersion binds, as it does a large adsorbed molecule, far too high.", "search": "Paths were searched with the potential PET-MAD (PET-MAD-S 1.6, learned from r²SCAN without spin), with D3(BJ) added. It relaxed 32 chains of images to 8 given ends, and found 31 paths, repeats included. 4 of the lowest paths were then tried in DFT. The record gives one that runs downhill from the gas if there is one, and otherwise the lowest, preferring those without side reactions. Each saddle has a negative curvature in DFT, and was followed down on both sides. A lower path, or another reaction altogether, may exist.", "zero_point_terms": "They are harmonic, from the vibrations of 6 atoms at and around the reacting bonds, with all the others held. Each is for r²SCAN+rVV10's own states, and needn't suit a method whose value is between others.", "warnings": "The optimiser's points go through the program's interface for dynamics, which can warn of a trajectory's energy whenever the search jumps to an unrelated structure. A real change of electronic state at a given structure shows against its single point, and is then listed as a doubt."}, "known_errors": ["This sort of step hasn't been checked against measurements. Where 17 of our saddles' energies from the gas were set against experiments, mostly for small molecules on silicon and metals, r²SCAN+rVV10 was off by 0.38 eV on average (70% of their mean size), and too low in 16. On the same structures the error was 0.30 eV (55%) in rev-vdW-DF2, 0.28 eV (51%) in RPBE.", "In 94 random steps of this kind, a second search with two to four times the tries found a path more than 0.1 eV lower, or one with no barrier, in 6, where barriers averaged 1.0 eV. Six slower ones hadn't ended, and neither search can find a mechanism that wasn't among its routes.", "On our structures, mostly of non-metals, VASP's single points repeated 133 of r²SCAN+rVV10's barriers to 0.008 eV on average (1% of their mean size), and 159 reaction energies to 0.012 eV (1%). A finer k-mesh moved such values by under 0.01 eV on average (under 1%), and by 0.17 eV at most.", "Energies are electronic ones, extrapolated to no smearing, with no zero-point, thermal or entropy terms and no spin–orbit coupling. They hold for this slab and coverage, and the slab's size wasn't varied for this case."], "doubts": ["Some of these results are doubtful; see the notes after them."], "reacting_bonds": {"site_and_mechanism": "the Ga adatom takes a top In atom's place, and pushes it out onto the surface"}, "outcome": "Two saddles were found on the path.", "values": [{"quantity": "barrier", "definition": "The energy of saddle 1 less that of the surface before the step. It's the path's largest rise from a minimum to a later saddle.", "eV": {"r²SCAN+rVV10": 1.03, "HSE06-D3(BJ)": 1.12, "rev-vdW-DF2": 1.19, "RPBE": 1.16}, "agreement": "The slab's 3 methods with dispersion span 0.16 eV, or 16% of r²SCAN+rVV10's value.", "zero_point_term_to_add_eV": {"r²SCAN+rVV10": -0.01}}, {"quantity": "reverse barrier", "definition": "The energy of saddle 1 less that of the path's end. It's the largest such rise on the way back from the path's end.", "eV": {"r²SCAN+rVV10": 2.05, "HSE06-D3(BJ)": 2.19, "rev-vdW-DF2": 2.1, "RPBE": 2.2}, "agreement": "The slab's 3 methods with dispersion span 0.14 eV, or 7% of r²SCAN+rVV10's value.", "zero_point_term_to_add_eV": {"r²SCAN+rVV10": -0.03}}, {"quantity": "reaction energy", "definition": "The energy of the path's end less that of the surface before the step. It's negative where the step releases energy. The product is the minimum in which this path ends, and may not be the lowest.", "eV": {"r²SCAN+rVV10": -1.02, "HSE06-D3(BJ)": -1.07, "rev-vdW-DF2": -0.91, "RPBE": -1.04}, "agreement": "The slab's 3 methods with dispersion agree on the sign, and span 0.16 eV, or 16% of r²SCAN+rVV10's value. RPBE, without dispersion, has the same sign as r²SCAN+rVV10.", "zero_point_term_to_add_eV": {"r²SCAN+rVV10": 0.02}}, {"quantity": "reaction energy to the lowest product found", "definition": "The same equation's energy, to the lowest product of a separate search over sites and conformers, which a learned potential proposed and DFT relaxed. No path to that product was calculated. This case's series take this value. In it In2 is bonded to N14 and N15; Ga113 is bonded to N6, N22 and N23.", "eV": {"r²SCAN+rVV10": -1.19, "HSE06-D3(BJ)": -1.18, "rev-vdW-DF2": -1.18, "RPBE": -1.27}, "agreement": "The slab's 3 methods with dispersion agree on the sign, and span 0.01 eV, or 1% of r²SCAN+rVV10's value. RPBE, without dispersion, has the same sign as r²SCAN+rVV10."}], "rate_constants": {"about": "log₁₀ of rates in s⁻¹ over one saddle at one site, by harmonic transition-state theory. Each takes its method's energies, and r²SCAN+rVV10's quantum vibrations of the atoms that the zero-point terms cover, with those under 50 cm⁻¹ raised to that. The spread is that of the methods with dispersion. It isn't the whole error, since tunnelling, other paths, anharmonic motion and the other atoms' entropy are left out. None is given where a barrier is too low for the theory, or from a molecule that the method binds by under 3kT. They haven't been checked against measurements, and aren't rates of growth or etching.", "tables": [{"of": "From the surface before the step over saddle 1.", "rates": [{"celsius": 400, "log10_per_second": {"r²SCAN+rVV10": 4.2, "HSE06-D3(BJ)": 3.5, "rev-vdW-DF2": 3.0, "RPBE": 3.2}, "spread_in_decades": 1.2}, {"celsius": 550, "log10_per_second": {"r²SCAN+rVV10": 5.6, "HSE06-D3(BJ)": 5.0, "rev-vdW-DF2": 4.6, "RPBE": 4.8}, "spread_in_decades": 1.0}, {"celsius": 700, "log10_per_second": {"r²SCAN+rVV10": 6.5, "HSE06-D3(BJ)": 6.1, "rev-vdW-DF2": 5.7, "RPBE": 5.9}, "spread_in_decades": 0.8}]}, {"of": "Backwards from the path's end over saddle 1.", "rates": [{"celsius": 400, "log10_per_second": {"r²SCAN+rVV10": -2.9, "HSE06-D3(BJ)": -4.0, "rev-vdW-DF2": -3.3, "RPBE": -4.0}, "spread_in_decades": 1.1}, {"celsius": 550, "log10_per_second": {"r²SCAN+rVV10": -0.2, "HSE06-D3(BJ)": -1.0, "rev-vdW-DF2": -0.5, "RPBE": -1.1}, "spread_in_decades": 0.8}, {"celsius": 700, "log10_per_second": {"r²SCAN+rVV10": 1.8, "HSE06-D3(BJ)": 1.0, "rev-vdW-DF2": 1.5, "RPBE": 1.0}, "spread_in_decades": 0.8}]}]}, "notes": ["HSE06-D3(BJ)'s values are less sure, since the program warned of the surface before the step and saddle 2 (gap may close)."], "states": {"about": "All of these are r²SCAN+rVV10's, unless a key names another method. An atom's number is its place in the cell, and a bonded neighbour is any atom within about 1.3 times the sum of the covalent radii, which at a saddle can be a mere contact. Energies count from the surface before the step, with any arriving gas far away. An imaginary wavenumber is from DFT's curvature along a direction that the optimiser's model gave, so its size is a lower limit. Atoms' moments are Hirshfeld's. A slab's gap and edges are those of the whole thin slab at its k-points, surface states and underside included, so they aren't the material's own. Those points omit Γ, so they can overstate even the slab's gap, and serve only to compare states. The dipole is the whole cell's, and is positive where its positive end is on top.", "in_order": [{"state": "the surface before the step", "is": "a minimum", "energy_eV": 0.0, "bonded_neighbours_Å": {"In2": "N6 2.05, N23 2.15, N22 2.15, Ga113 3.12", "Ga113": "N14 1.89, In2 3.12, In19 3.20, In18 3.21"}, "bader_charges_e": {"In2": 1.33, "Ga113": 0.57}, "moments_muB": {"cell": 0.99}, "gap_eV": {"r²SCAN+rVV10": 0.08, "HSE06-D3(BJ)": 0.17}, "band_edges_from_the_vacuum_eV": {"HSE06-D3(BJ)": {"highest_filled": -3.95, "lowest_empty": -3.79}}, "dipole_e_Å": 0.74}, {"state": "the path's start", "is": "a minimum", "energy_eV": 0.0}, {"state": "saddle 1", "is": "a saddle", "energy_eV": 1.03, "imaginary_wavenumber_per_cm": 56, "bonded_neighbours_Å": {"In2": "N6 2.00, N23 2.42, Ga113 2.44", "Ga113": "N14 1.87, N22 2.03, In2 2.44"}, "bader_charges_e": {"In2": 0.96, "Ga113": 1.01}, "moments_muB": {"cell": 1.0, "In10": 0.4}, "gap_eV": {"r²SCAN+rVV10": 0.32, "HSE06-D3(BJ)": 0.56}, "dipole_e_Å": 0.65, "other_bonds_since_the_reactants": "N22–Ga113 formed, and In2–N22 parted"}, {"state": "intermediate 1", "is": "a minimum", "energy_eV": 0.49, "other_bonds_since_the_reactants": "N22–Ga113 and N23–Ga113 formed, and In2–N22 and In2–N23 parted"}, {"state": "saddle 2", "is": "a saddle", "energy_eV": 0.63, "imaginary_wavenumber_per_cm": 66, "bonded_neighbours_Å": {"In2": "N6 2.06, Ga113 3.02", "Ga113": "N23 1.90, N22 1.90, N14 2.20, In2 3.02"}, "bader_charges_e": {"In2": 0.56, "Ga113": 1.35}, "moments_muB": {"cell": 1.0}, "gap_eV": {"r²SCAN+rVV10": 0.1, "HSE06-D3(BJ)": 0.21}, "dipole_e_Å": 0.7, "other_bonds_since_the_reactants": "N22–Ga113 and N23–Ga113 formed, and In2–N22 and In2–N23 parted"}, {"state": "the path's end", "is": "a minimum", "energy_eV": -1.02, "bonded_neighbours_Å": {"In2": "N6 2.23, In10 3.23, In26 3.41, In27 3.41", "Ga113": "N6 1.87, N22 1.90, N23 1.90"}, "bader_charges_e": {"In2": 0.51, "Ga113": 1.53}, "moments_muB": {"cell": 1.0, "In2": 0.3, "In10": 0.25}, "gap_eV": {"r²SCAN+rVV10": 0.32, "HSE06-D3(BJ)": 0.57}, "dipole_e_Å": 0.62, "other_bonds_since_the_reactants": "In2–In10, N6–Ga113, N22–Ga113 and N23–Ga113 formed, and In2–N22, In2–N23 and N14–Ga113 parted"}]}, "structures": {"about": "Positions in Å of the reacting groups and the atoms that hold them, with the vacuum along +z. The slab is periodic in its plane, so two bonded atoms may be printed a cell apart. The minima and saddles are r²SCAN+rVV10's.", "the path's start": "In2 5.31 3.00 14.65; N6 5.31 5.03 14.81; In10 5.31 -2.90 14.89; N14 5.31 -0.71 14.85; In18 3.49 -0.06 13.79; In19 7.13 -0.06 13.78; N22 3.55 2.10 13.78; N23 7.06 2.10 13.78; In26 3.54 5.69 13.88; In27 7.07 5.69 13.88; Ga113 5.31 0.48 16.30", "saddle 1": "In2 5.65 3.55 15.44; N6 5.39 5.47 14.94; In10 5.29 -2.76 14.91; N14 5.20 -0.53 14.67; In18 3.29 -0.24 13.60; In19 7.13 0.02 13.77; N22 3.57 1.93 13.88; N23 6.96 2.22 13.89; In26 3.57 5.73 13.89; In27 7.14 5.83 13.81; Ga113 4.91 1.23 15.23", "saddle 2": "In2 5.31 4.05 16.71; N6 5.31 4.86 14.81; In10 5.31 -2.43 14.63; N14 5.31 -0.25 14.67; In18 3.36 -0.08 13.73; In19 7.26 -0.08 13.73; N22 3.57 2.09 13.77; N23 7.04 2.09 13.77; In26 3.60 5.69 13.89; In27 7.01 5.69 13.89; Ga113 5.31 1.94 14.55", "the path's end": "In2 5.30 5.87 16.67; N6 5.31 4.81 14.72; In10 5.31 -2.85 14.89; N14 5.31 -0.79 14.82; In18 3.59 -0.05 13.90; In19 7.02 -0.05 13.90; N22 3.68 2.15 13.80; N23 6.94 2.15 13.80; In26 3.50 5.66 13.78; In27 7.11 5.66 13.78; Ga113 5.31 2.98 14.32"}, "notes_on_the_results": {"doubts": ["The program warned of the lowest product in HSE06-D3(BJ) (gap may close)."]}, "run_times": ["relaxations with the learned potential PET-MAD and D3(BJ), 5 runs (113 atoms): 62 to 108 s each on 8 vCPUs (AMD EPYC).", "r²SCAN+rVV10 relaxation in our DFT code, with the learned potential PET-MAD choosing the steps, 4 runs (113 atoms): 384 to 564 s each on 16 vCPUs (AMD EPYC).", "r²SCAN+rVV10 single point in our DFT code, with a search for lower electronic states, 9 runs (113 atoms): 236 to 882 s each on 16 vCPUs (AMD EPYC, Intel Xeon).", "search for the step's paths with the learned potential PET-MAD and D3(BJ) (113 atoms): 4,459 s on 16 vCPUs (AMD EPYC).", "r²SCAN+rVV10 search for saddles and their ends in our DFT code, with the learned potential PET-MAD choosing the steps (113 atoms): 6,102 s on 16 vCPUs (AMD EPYC).", "rev-vdW-DF2 single point in our DFT code, with a search for lower electronic states, 2 runs (113 atoms): 157 to 271 s each on 16 vCPUs (AMD EPYC, Intel Xeon).", "RPBE single point in our DFT code, with a search for lower electronic states, 2 runs (113 atoms): 260 to 315 s each on 16 vCPUs (AMD EPYC, Intel Xeon).", "HSE06-D3(BJ) single point in our DFT code, with a search for lower electronic states, 2 runs (113 atoms): 25 to 33 s each on one H200.", "rev-vdW-DF2 single points on 3 structures in our DFT code, with a search for lower electronic states (113 atoms): 857 s on 16 vCPUs (AMD EPYC).", "RPBE single points on 3 structures in our DFT code, with a search for lower electronic states (113 atoms): 655 s on 16 vCPUs (Intel Xeon).", "HSE06-D3(BJ) single points on 3 structures in our DFT code, with a search for lower electronic states (113 atoms): 93 s on one H200.", "r²SCAN+rVV10 force constants by finite differences in our DFT code, 4 runs (113 atoms): 1,630 to 2,564 s each on 16 vCPUs (AMD EPYC)."]}